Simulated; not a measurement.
{"formula": "La2Rh3Al9", "space_group": "Cmcm", "property": "plasma frequency and Fermi velocity", "method": {"name": "r²SCAN", "program": "The DFT code and BoltzTraP2 26.3.1", "known_error": "In our tests on 28 metals, its plasma frequencies missed the measured ones by 13% in the median and were mostly too high, most of all in the magnets Fe and FeSn, at 1.7 and 2.6 times the measured."}, "notes": ["BoltzTraP2 interpolated the bands from 1352 irreducible k-points. The sums over the Fermi surface are at 300 K, without spin–orbit coupling. The plasma frequency is Drude's, unscreened. All electrons are taken to have one mean free path λ, which isn't calculated. Correlations that make electrons heavier are left out."], "structure": {"cell": {"a": 13.163, "b": 7.738, "c": 9.626}, "sites": [["La", "8g", 0.1611, 0.167, 0.25], ["Rh", "4a", 0, 0, 0], ["Rh", "8e", 0.3293, 0, 0], ["Al", "4c", 0, 0.8658, 0.25], ["Al", "8f", 0, 0.3346, 0.0362], ["Al", "8g", 0.1027, 0.5573, 0.25], ["Al", "16h", 0.1659, 0.1702, 0.5733]], "relaxed_in": "r²SCAN", "starting_structure": "a calculated one from the Materials Project"}, "values": {"plasma_frequency_eV": 2.79, "rms_fermi_velocity_1e5_m_per_s": 3.52, "resistivity_times_mean_free_path_1e-16_ohm_m2": 24.2, "lowest_plasma_frequency_eV": 2.1, "highest_plasma_frequency_eV": 3.28, "resistivity_times_mean_free_path_along_best_axis_1e-16_ohm_m2": 18.4, "resistivity_times_mean_free_path_along_worst_axis_1e-16_ohm_m2": 40.9}, "ground_state": {"method": "r²SCAN", "program": "dft", "energy_above_hull_meV_per_atom": 0, "magnetic_order": "none"}, "notes_on_the_results": {"notes": ["The plasma frequency is 3.28 eV along a, 2.88 along b and 2.10 along c, with a root mean square of 2.79. On their own k-mesh, these sums have 0.42 states per eV and atom at the Fermi level.", "The resistivity times λ is 18.4 × 10⁻¹⁶ Ω m² along a, 22.2 along b and 40.9 along c, with a harmonic mean of 24.2."]}, "run_times": {"this_property": ["r²SCAN single point with band energies, 10 runs (28 atoms, 96 k-points): from 29 s (bands at 36 k-points) to 1.7 min (bands at 676 k-points) on 16 vCPUs (AMD EPYC), summing to 9.0 min.", "BoltzTraP2, band interpolation and Boltzmann transport, 5 runs (28 atoms, 7 bands): from 2 s (207 irreducible k-points) to 10 s (1,352 irreducible k-points) on 4 vCPUs (AMD EPYC), summing to 22 s.", "Together these used 2.4 vCPU-hours."]}}